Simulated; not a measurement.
{"material": "monolayer GaTe on HfSiS", "family": "contacts to monolayer semiconductors", "design": {"channel": "GaTe", "contact": "HfSiS", "face": null}, "system": "monolayer GaTe on HfSiS", "channel": "GaTe", "contact": "HfSiS", "contact_structure": "ZrSiS type", "contact_face": "(001)", "method": "One unstrained sheet on a slab of the contact, relaxed in r²SCAN+rVV10 by our DFT code, with 0.1 eV of Gaussian smearing, from a structure that the learned potential PET-MAD had chosen and relaxed. The free sheet's HSE06 band edges, with spin–orbit shifts from r²SCAN in VASP, are placed by the electrostatic potential at the sheet's innermost atoms. The values are the cells' weighted mean.", "check_against_measurements": {"summary": "Against published spectra of 18 monolayers on clean conductors (such as those of Bruix et al.), hole barriers were 0.20 eV off (root mean square, and 0.64 at worst), and the change from one channel to another 0.13 eV off, while three monolayer transistors' electron barriers (Xing et al. and Liu et al.) were 0.16 to 0.63 eV under the calculated ones. The change from one contact to another is much less sure: in those spectra it was 0.23 eV off, no better than predicting no change (0.20), and in devices, mostly of thicker flakes that were calculated as one sheet, it was 0.34 eV off against 0.42, a gain that rests on one laboratory's series, with only 5 of 14 large calculated changes measured at half their size or more. One more measured contact gave no result, as its relaxation didn't settle. A later comparison, with one spectrum each of MoSSe, WSSe, PtTe₂, phosphorene, arsenene and PbI₂ (such as that of Sakano et al.), was worse: their hole barriers were 0.38 eV off (0.73 for phosphorene), and a change of channel 0.41 eV, against 0.73 for predicting none. Beyond those, only the dichalcogenides of Mo and W, PtSe₂, InSe and GaSe were compared. The other properties, the metallic compounds and most of the other contacts weren't.", "properties": {"electron barrier": {"bar": "missed, with an error of 0.23 eV in a change of contact in spectra, against 0.20 for predicting no change, though it met the bar in devices and, over all the spectra, for a change of channel", "least_change_taken_as_resolved": "0.45 eV"}, "hole barrier": {"bar": "missed, with an error of 0.23 eV in a change of contact in spectra, against 0.20 for predicting no change, though it met the bar in devices and, over all the spectra, for a change of channel", "least_change_taken_as_resolved": "0.45 eV"}}, "failed": {"a barrier's change between two contacts, against spectra": "an error in a change of 0.23 eV, against a bar of 0.40 and 0.20 for predicting no change, though it beat that against devices"}}, "limits": "This is an ideal, clean and static contact to an undoped sheet, unlike a metal that is evaporated straight onto one. The free sheet's edges are moved rigidly, which leaves out the contact's screening of the gap and the mixing of their states. Barriers read from transistors can be far lower. Only pure Fe, Co and Ni have spin, and no charge density wave is looked for, though a contact's free top layer can relax into one. The sheet can shift one thin slab's work function by up to about 0.3 eV.", "definitions": "The electron barrier is the sheet's conduction edge less the Fermi level, and the hole barrier the Fermi level less its valence edge. The spacing is between the two facing planes of atoms. The work of separation parts the two without letting either relax.", "free_sheet": {"structure": "GaSe type", "lattice_A": [4.064, 4.064], "ionisation_energy_eV": 5.626, "electron_affinity_eV": 3.504}, "values": {"electron_barrier_eV": 1.108, "hole_barrier_eV": 1.014, "work_function_of_slab_underside_eV": 4.721, "vacuum_level_change_on_adding_sheet_eV": -0.103, "rigid_work_of_separation_J_per_m2": 0.29, "spacing_between_outer_planes_A": 3.303}, "cells": [{"contact_thickness": "2 layers", "contact_strains": [0.0103, -0.0001], "area_A2": 100.12, "weight": 0.788, "values": {"electron_barrier_eV": 1.11, "hole_barrier_eV": 1.012, "work_function_of_slab_underside_eV": 4.732, "vacuum_level_change_on_adding_sheet_eV": -0.112, "rigid_work_of_separation_J_per_m2": 0.289, "spacing_between_outer_planes_A": 3.297}, "largest_force_eV_per_A": 0.027, "structure_from_learned_potential": {"cell_A": [[-0.0, 7.039, 0.0], [-14.223, -3.519, 0.0], [0.0, 0.0, 36.447]], "symbols": ["Ga", "Ga", "Te", "Te", "Ga", "Ga", "Te", "Te", "Ga", "Ga", "Te", "Te", "Ga", "Ga", "Te", "Te", "Ga", "Ga", "Te", "Te", "Ga", "Ga", "Te", "Te", "Ga", "Ga", "Te", "Te", "S", "S", "S", "S", "S", "S", "S", "S", "Hf", "Hf", "Hf", "Hf", "Hf", "Hf", "Hf", "Hf", "Si", "Si", "Si", "Si", "Si", "Si", "Si", "Si", "Si", "Si", "Si", "Si", "Si", "Si", "Si", "Si", "Hf", "Hf", "Hf", "Hf", "Hf", "Hf", "Hf", "Hf", "S", "S", "S", "S", "S", "S", "S", "S", "S", "S", "S", "S", "S", "S", "S", "S", "Hf", "Hf", "Hf", "Hf", "Hf", "Hf", "Hf", "Hf", "Si", "Si", "Si", "Si", "Si", "Si", "Si", "Si", "Si", "Si", "Si", "Si", "Si", "Si", "Si", "Si", "Hf", "Hf", "Hf", "Hf", "Hf", "Hf", "Hf", "Hf", "S", "S", "S", "S", "S", "S", "S", "S"], "positions_A": [[-13.968, -0.599, 28.152], [-13.967, -0.609, 25.727], [-13.958, 1.762, 29.399], [-13.949, 1.747, 24.498], [-9.913, -0.587, 28.148], [-9.913, -0.596, 25.722], [-9.89, 1.762, 29.417], [-9.875, 1.75, 24.47], [-11.917, 2.946, 28.148], [-11.914, 2.94, 25.722], [-11.934, 5.282, 29.438], [-11.944, 5.274, 24.44], [-5.847, -0.573, 28.147], [-5.847, -0.579, 25.721], [-5.83, 1.763, 29.438], [-5.816, 1.755, 24.44], [-7.851, 2.932, 28.149], [-7.849, 2.924, 25.723], [-7.873, 5.282, 29.416], [-7.884, 5.27, 24.47], [-1.77, -0.567, 28.146], [-1.769, -0.572, 25.72], [-1.77, 1.763, 29.447], [-1.768, 1.758, 24.431], [-3.797, 2.92, 28.153], [-3.795, 2.91, 25.727], [-3.805, 5.282, 29.399], [-3.809, 5.266, 24.499], [0.002, 0.003, 21.15], [-3.555, 0.003, 21.15], [-7.111, 0.002, 21.149], [-10.666, 0.001, 21.148], [0.003, 3.519, 21.147], [-3.555, 3.519, 21.147], [-7.11, 3.52, 21.148], [-10.666, 3.521, 21.149], [-1.776, 1.761, 20.184], [-5.331, 1.761, 20.182], [-8.886, 1.761, 20.178], [-12.442, 1.761, 20.174], [-1.775, 5.281, 20.174], [-5.332, 5.281, 20.174], [-8.888, -1.758, 20.178], [-12.443, -1.758, 20.182], [-1.779, 0.002, 18.06], [-5.335, 0.002, 18.059], [-8.891, 0.001, 18.059], [-12.447, 0.001, 18.059], [-1.779, 3.52, 18.06], [-5.335, 3.52, 18.059], [-8.891, 3.52, 18.059], [-12.447, 3.521, 18.059], [-0.001, 1.761, 18.062], [-3.556, 1.761, 18.062], [-7.112, 1.76, 18.062], [-10.668, 1.761, 18.061], [-0.001, 5.28, 18.061], [-3.556, 5.28, 18.062], [-7.113, -1.759, 18.061], [-10.669, -1.759, 18.061], [0.0, 0.0, 15.932], [-3.556, 0.0, 15.932], [-7.112, 0.0, 15.932], [-10.668, 0.0, 15.932], [0.0, 3.519, 15.932], [-3.556, 3.519, 15.932], [-7.112, 3.519, 15.932], [-10.668, 3.519, 15.932], [-1.778, 1.76, 15.044], [-5.334, 1.76, 15.044], [-8.89, 1.76, 15.044], [-12.446, 1.76, 15.044], [-1.778, 5.279, 15.044], [-5.334, 5.279, 15.044], [-8.89, -1.76, 15.044], [-12.446, -1.76, 15.044], [0.0, 0.0, 13.113], [-3.556, 0.0, 13.113], [-7.112, 0.0, 13.113], [-10.668, 0.0, 13.113], [0.0, 3.519, 13.113], [-3.556, 3.519, 13.113], [-7.112, 3.519, 13.113], [-10.668, 3.519, 13.113], [-1.778, 1.76, 12.225], [-5.334, 1.76, 12.225], [-8.89, 1.76, 12.225], [-12.446, 1.76, 12.225], [-1.778, 5.279, 12.225], [-5.334, 5.279, 12.225], [-8.89, -1.76, 12.225], [-12.446, -1.76, 12.225], [-1.778, 0.0, 10.094], [-5.334, 0.0, 10.094], [-8.89, 0.0, 10.094], [-12.446, 0.0, 10.094], [-1.778, 3.519, 10.094], [-5.334, 3.519, 10.094], [-8.89, 3.519, 10.094], [-12.446, 3.519, 10.094], [0.0, 1.76, 10.094], [-3.556, 1.76, 10.094], [-7.112, 1.76, 10.094], [-10.668, 1.76, 10.094], [0.0, 5.279, 10.094], [-3.556, 5.279, 10.094], [-7.112, -1.76, 10.094], [-10.668, -1.76, 10.094], [0.0, 0.0, 7.975], [-3.556, 0.0, 7.975], [-7.112, 0.0, 7.975], [-10.668, 0.0, 7.975], [0.0, 3.519, 7.975], [-3.556, 3.519, 7.975], [-7.112, 3.519, 7.975], [-10.668, 3.519, 7.975], [-1.778, 1.76, 7.0], [-5.334, 1.76, 7.0], [-8.89, 1.76, 7.0], [-12.446, 1.76, 7.0], [-1.778, 5.279, 7.0], [-5.334, 5.279, 7.0], [-8.89, -1.76, 7.0], [-12.446, -1.76, 7.0]]}, "structure_after_dft": {"cell_A": [[-0.0, 7.039, 0.0], [-14.223, -3.519, 0.0], [0.0, 0.0, 36.447]], "symbols": ["Ga", "Ga", "Te", "Te", "Ga", "Ga", "Te", "Te", "Ga", "Ga", "Te", "Te", "Ga", "Ga", "Te", "Te", "Ga", "Ga", "Te", "Te", "Ga", "Ga", "Te", "Te", "Ga", "Ga", "Te", "Te", "S", "S", "S", "S", "S", "S", "S", "S", "Hf", "Hf", "Hf", "Hf", "Hf", "Hf", "Hf", "Hf", "Si", "Si", "Si", "Si", "Si", "Si", "Si", "Si", "Si", "Si", "Si", "Si", "Si", "Si", "Si", "Si", "Hf", "Hf", "Hf", "Hf", "Hf", "Hf", "Hf", "Hf", "S", "S", "S", "S", "S", "S", "S", "S", "S", "S", "S", "S", "S", "S", "S", "S", "Hf", "Hf", "Hf", "Hf", "Hf", "Hf", "Hf", "Hf", "Si", "Si", "Si", "Si", "Si", "Si", "Si", "Si", "Si", "Si", "Si", "Si", "Si", "Si", "Si", "Si", "Hf", "Hf", "Hf", "Hf", "Hf", "Hf", "Hf", "Hf", "S", "S", "S", "S", "S", "S", "S", "S"], "positions_A": [[-13.972, -0.608, 28.149], [-13.971, -0.607, 25.722], [-13.958, 1.755, 29.382], [-13.95, 1.75, 24.497], [-9.918, -0.594, 28.147], [-9.919, -0.592, 25.721], [-9.89, 1.755, 29.402], [-9.874, 1.754, 24.469], [-11.915, 2.94, 28.145], [-11.912, 2.944, 25.718], [-11.938, 5.275, 29.423], [-11.949, 5.278, 24.438], [-5.85, -0.579, 28.145], [-5.851, -0.575, 25.718], [-5.828, 1.755, 29.424], [-5.816, 1.759, 24.437], [-7.848, 2.925, 28.148], [-7.845, 2.927, 25.721], [-7.876, 5.275, 29.401], [-7.89, 5.273, 24.47], [-1.771, -0.573, 28.144], [-1.77, -0.567, 25.717], [-1.771, 1.756, 29.434], [-1.771, 1.761, 24.423], [-3.795, 2.912, 28.149], [-3.793, 2.912, 25.723], [-3.807, 5.274, 29.381], [-3.813, 5.27, 24.498], [0.0, 0.003, 21.166], [-3.555, 0.003, 21.166], [-7.111, 0.002, 21.166], [-10.667, -0.0, 21.165], [0.0, 3.518, 21.164], [-3.555, 3.518, 21.164], [-7.111, 3.519, 21.165], [-10.667, 3.521, 21.166], [-1.777, 1.761, 20.19], [-5.33, 1.761, 20.189], [-8.886, 1.761, 20.186], [-12.442, 1.761, 20.184], [-1.777, 5.28, 20.182], [-5.335, 5.28, 20.184], [-8.892, -1.758, 20.186], [-12.447, -1.758, 20.189], [-1.778, 0.002, 18.063], [-5.333, 0.002, 18.063], [-8.889, 0.001, 18.063], [-12.445, -0.0, 18.063], [-1.778, 3.519, 18.063], [-5.333, 3.519, 18.063], [-8.889, 3.52, 18.063], [-12.445, 3.521, 18.063], [0.0, 1.76, 18.067], [-3.555, 1.76, 18.067], [-7.111, 1.76, 18.067], [-10.667, 1.76, 18.066], [0.001, 5.28, 18.066], [-3.556, 5.28, 18.065], [-7.112, -1.759, 18.066], [-10.668, -1.759, 18.067], [0.0, 0.0, 15.913], [-3.556, 0.0, 15.913], [-7.112, 0.0, 15.913], [-10.668, 0.0, 15.913], [0.0, 3.519, 15.913], [-3.556, 3.519, 15.913], [-7.112, 3.519, 15.913], [-10.668, 3.519, 15.913], [-1.778, 1.76, 15.038], [-5.334, 1.76, 15.038], [-8.89, 1.76, 15.038], [-12.446, 1.76, 15.038], [-1.778, 5.279, 15.038], [-5.334, 5.279, 15.038], [-8.89, -1.76, 15.038], [-12.446, -1.76, 15.038], [0.0, 0.0, 13.125], [-3.556, 0.0, 13.125], [-7.112, 0.0, 13.125], [-10.668, 0.0, 13.125], [0.0, 3.519, 13.125], [-3.556, 3.519, 13.125], [-7.112, 3.519, 13.125], [-10.668, 3.519, 13.125], [-1.778, 1.76, 12.251], [-5.334, 1.76, 12.251], [-8.89, 1.76, 12.251], [-12.446, 1.76, 12.251], [-1.778, 5.279, 12.251], [-5.334, 5.279, 12.251], [-8.89, -1.76, 12.251], [-12.446, -1.76, 12.251], [-1.778, 0.0, 10.1], [-5.334, 0.0, 10.1], [-8.89, 0.0, 10.1], [-12.446, 0.0, 10.1], [-1.778, 3.519, 10.1], [-5.334, 3.519, 10.1], [-8.89, 3.519, 10.1], [-12.446, 3.519, 10.1], [0.0, 1.76, 10.1], [-3.556, 1.76, 10.1], [-7.112, 1.76, 10.1], [-10.668, 1.76, 10.1], [0.0, 5.279, 10.1], [-3.556, 5.279, 10.1], [-7.112, -1.76, 10.1], [-10.668, -1.76, 10.1], [0.0, 0.0, 7.979], [-3.556, 0.0, 7.979], [-7.112, 0.0, 7.979], [-10.668, 0.0, 7.979], [0.0, 3.519, 7.979], [-3.556, 3.519, 7.979], [-7.112, 3.519, 7.979], [-10.668, 3.519, 7.979], [-1.778, 1.76, 6.989], [-5.334, 1.76, 6.989], [-8.89, 1.76, 6.989], [-12.446, 1.76, 6.989], [-1.778, 5.279, 6.989], [-5.334, 5.279, 6.989], [-8.89, -1.76, 6.989], [-12.446, -1.76, 6.989]]}}, {"contact_thickness": "2 layers", "contact_strains": [-0.0001, -0.0378], "area_A2": 71.51, "weight": 0.212, "values": {"electron_barrier_eV": 1.101, "hole_barrier_eV": 1.022, "work_function_of_slab_underside_eV": 4.68, "vacuum_level_change_on_adding_sheet_eV": -0.071, "rigid_work_of_separation_J_per_m2": 0.292, "spacing_between_outer_planes_A": 3.326}, "largest_force_eV_per_A": 0.003, "structure_from_learned_potential": {"cell_A": [[-0.0, 7.039, 0.0], [-10.16, -3.519, 0.0], [0.0, 0.0, 36.755]], "symbols": ["Ga", "Ga", "Te", "Te", "Ga", "Ga", "Te", "Te", "Ga", "Ga", "Te", "Te", "Ga", "Ga", "Te", "Te", "Ga", "Ga", "Te", "Te", "S", "S", "S", "S", "S", "S", "Hf", "Hf", "Hf", "Hf", "Hf", "Hf", "Si", "Si", "Si", "Si", "Si", "Si", "Si", "Si", "Si", "Si", "Si", "Si", "Hf", "Hf", "Hf", "Hf", "Hf", "Hf", "S", "S", "S", "S", "S", "S", "S", "S", "S", "S", "S", "S", "Hf", "Hf", "Hf", "Hf", "Hf", "Hf", "Si", "Si", "Si", "Si", "Si", "Si", "Si", "Si", "Si", "Si", "Si", "Si", "Hf", "Hf", "Hf", "Hf", "Hf", "Hf", "S", "S", "S", "S", "S", "S"], "positions_A": [[-12.023, 2.931, 28.45], [-12.021, 2.934, 26.024], [-12.017, 5.26, 29.756], [-12.01, 5.268, 24.742], [-7.939, 2.925, 28.454], [-7.936, 2.929, 26.028], [-7.956, 5.26, 29.748], [-7.965, 5.265, 24.751], [-9.99, 6.419, 28.464], [-9.989, 6.418, 26.04], [-9.984, 8.784, 29.704], [-9.975, 8.774, 24.807], [-3.879, 2.905, 28.462], [-3.878, 2.905, 26.037], [-3.893, 5.263, 29.714], [-3.902, 5.257, 24.794], [-5.939, 6.436, 28.457], [-5.938, 6.439, 26.031], [-5.918, 8.781, 29.734], [-5.901, 8.78, 24.766], [-0.001, 0.002, 21.427], [-3.388, 0.002, 21.426], [-6.774, -0.001, 21.424], [0.0, 3.516, 21.424], [-3.387, 3.517, 21.424], [-6.773, 3.52, 21.426], [-1.693, 1.759, 20.422], [-5.079, 1.759, 20.419], [-8.465, 1.759, 20.417], [-1.693, 5.279, 20.416], [-5.08, -1.76, 20.417], [-8.466, -1.76, 20.42], [-1.695, 0.0, 18.293], [-5.082, 0.0, 18.293], [-8.468, 0.0, 18.293], [-1.695, 3.52, 18.293], [-5.082, 3.52, 18.293], [-8.468, 3.52, 18.293], [-0.002, 1.76, 18.274], [-3.388, 1.76, 18.274], [-6.775, 1.76, 18.275], [-0.002, 5.279, 18.275], [-3.388, 5.279, 18.275], [-6.775, -1.76, 18.274], [0.0, 0.0, 16.139], [-3.386, 0.0, 16.139], [-6.773, 0.0, 16.139], [0.0, 3.519, 16.139], [-3.386, 3.519, 16.139], [-6.773, 3.519, 16.139], [-1.693, 1.76, 15.211], [-5.08, 1.76, 15.211], [-8.466, 1.76, 15.211], [-1.693, 5.279, 15.211], [-5.08, -1.76, 15.211], [-8.466, -1.76, 15.211], [0.0, 0.0, 13.221], [-3.386, 0.0, 13.221], [-6.773, 0.0, 13.221], [0.0, 3.519, 13.221], [-3.386, 3.519, 13.221], [-6.773, 3.519, 13.221], [-1.693, 1.76, 12.294], [-5.08, 1.76, 12.294], [-8.466, 1.76, 12.294], [-1.693, 5.279, 12.294], [-5.08, -1.76, 12.294], [-8.466, -1.76, 12.294], [-1.693, 0.0, 10.145], [-5.08, 0.0, 10.145], [-8.466, 0.0, 10.145], [-1.693, 3.519, 10.145], [-5.08, 3.519, 10.145], [-8.466, 3.519, 10.145], [0.0, 1.76, 10.145], [-3.386, 1.76, 10.145], [-6.773, 1.76, 10.145], [0.0, 5.279, 10.145], [-3.386, 5.279, 10.145], [-6.773, -1.76, 10.145], [0.0, 0.0, 8.011], [-3.386, 0.0, 8.011], [-6.773, 0.0, 8.011], [0.0, 3.519, 8.011], [-3.386, 3.519, 8.011], [-6.773, 3.519, 8.011], [-1.693, 1.76, 7.0], [-5.08, 1.76, 7.0], [-8.466, 1.76, 7.0], [-1.693, 5.279, 7.0], [-5.08, -1.76, 7.0], [-8.466, -1.76, 7.0]]}, "structure_after_dft": {"cell_A": [[-0.0, 7.039, 0.0], [-10.16, -3.519, 0.0], [0.0, 0.0, 36.755]], "symbols": ["Ga", "Ga", "Te", "Te", "Ga", "Ga", "Te", "Te", "Ga", "Ga", "Te", "Te", "Ga", "Ga", "Te", "Te", "Ga", "Ga", "Te", "Te", "S", "S", "S", "S", "S", "S", "Hf", "Hf", "Hf", "Hf", "Hf", "Hf", "Si", "Si", "Si", "Si", "Si", "Si", "Si", "Si", "Si", "Si", "Si", "Si", "Hf", "Hf", "Hf", "Hf", "Hf", "Hf", "S", "S", "S", "S", "S", "S", "S", "S", "S", "S", "S", "S", "Hf", "Hf", "Hf", "Hf", "Hf", "Hf", "Si", "Si", "Si", "Si", "Si", "Si", "Si", "Si", "Si", "Si", "Si", "Si", "Hf", "Hf", "Hf", "Hf", "Hf", "Hf", "S", "S", "S", "S", "S", "S"], "positions_A": [[-12.022, 2.93, 28.438], [-12.023, 2.936, 26.01], [-12.017, 5.261, 29.726], [-12.012, 5.27, 24.726], [-7.941, 2.925, 28.44], [-7.939, 2.93, 26.012], [-7.957, 5.262, 29.717], [-7.969, 5.268, 24.738], [-9.991, 6.422, 28.448], [-9.991, 6.423, 26.022], [-9.985, 8.784, 29.68], [-9.98, 8.778, 24.788], [-3.878, 2.908, 28.446], [-3.876, 2.91, 26.02], [-3.894, 5.264, 29.689], [-3.905, 5.26, 24.776], [-5.938, 6.436, 28.443], [-5.94, 6.44, 26.016], [-5.918, 8.782, 29.704], [-5.903, 8.783, 24.756], [0.0, 0.002, 21.432], [-3.386, 0.002, 21.432], [-6.773, -0.002, 21.43], [-0.0, 3.515, 21.429], [-3.386, 3.516, 21.43], [-6.773, 3.519, 21.431], [-1.692, 1.759, 20.416], [-5.077, 1.759, 20.415], [-8.465, 1.759, 20.413], [-1.694, 5.279, 20.412], [-5.082, -1.76, 20.414], [-8.468, -1.76, 20.416], [-1.693, 0.0, 18.285], [-5.08, -0.0, 18.285], [-8.466, -0.001, 18.285], [-1.693, 3.519, 18.285], [-5.08, 3.519, 18.285], [-8.466, 3.52, 18.285], [-0.0, 1.759, 18.264], [-3.386, 1.759, 18.264], [-6.773, 1.759, 18.264], [0.0, 5.279, 18.264], [-3.387, 5.279, 18.264], [-6.773, -1.76, 18.264], [0.0, 0.0, 16.113], [-3.386, 0.0, 16.113], [-6.773, 0.0, 16.113], [0.0, 3.519, 16.113], [-3.386, 3.519, 16.113], [-6.773, 3.519, 16.113], [-1.693, 1.76, 15.201], [-5.08, 1.76, 15.201], [-8.466, 1.76, 15.201], [-1.693, 5.279, 15.201], [-5.08, -1.76, 15.201], [-8.466, -1.76, 15.201], [0.0, 0.0, 13.239], [-3.386, 0.0, 13.239], [-6.773, 0.0, 13.239], [0.0, 3.519, 13.239], [-3.386, 3.519, 13.239], [-6.773, 3.519, 13.239], [-1.693, 1.76, 12.328], [-5.08, 1.76, 12.328], [-8.466, 1.76, 12.328], [-1.693, 5.279, 12.328], [-5.08, -1.76, 12.328], [-8.466, -1.76, 12.328], [-1.693, 0.0, 10.166], [-5.08, 0.0, 10.166], [-8.466, 0.0, 10.166], [-1.693, 3.519, 10.166], [-5.08, 3.519, 10.166], [-8.466, 3.519, 10.166], [0.0, 1.76, 10.166], [-3.386, 1.76, 10.166], [-6.773, 1.76, 10.166], [0.0, 5.279, 10.166], [-3.386, 5.279, 10.166], [-6.773, -1.76, 10.166], [0.0, 0.0, 8.025], [-3.386, 0.0, 8.025], [-6.773, 0.0, 8.025], [0.0, 3.519, 8.025], [-3.386, 3.519, 8.025], [-6.773, 3.519, 8.025], [-1.693, 1.76, 7.002], [-5.08, 1.76, 7.002], [-8.466, 1.76, 7.002], [-1.693, 5.279, 7.002], [-5.08, -1.76, 7.002], [-8.466, -1.76, 7.002]]}}], "run_times": ["starting structure from the learned potential PET-MAD, 2 runs (92 to 124 atoms): 46 to 52 s each on 16 vCPUs (AMD EPYC).", "r²SCAN+rVV10 relaxation in our DFT code (124 atoms): 730 s on 60 vCPUs (AMD EPYC).", "r²SCAN+rVV10 single point in our DFT code, 2 runs (92 to 124 atoms): 282 to 374 s each on 60 vCPUs (AMD EPYC, Intel Xeon).", "r²SCAN+rVV10 single points on the whole and its two parts in our DFT code (124 atoms): 433 s on 60 vCPUs (Intel Xeon).", "r²SCAN+rVV10 relaxation in our DFT code (92 atoms): 731 s on 16 vCPUs (AMD EPYC).", "r²SCAN+rVV10 single points on the whole and its two parts in our DFT code (92 atoms): 176 s on 16 vCPUs (AMD EPYC)."]}